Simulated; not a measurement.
{"formula": "CaMg2TcN4", "space_group": "Pmn2_1", "property": "band gap", "method": {"name": "HSE06, without phonons or spin–orbit coupling", "program": "dft", "known_error": "In our one test on a magnet of a 4d or 5d metal HSE06's gap was about 2 eV wider than the measured one, and in 44 magnetic insulators of 3d metals it missed by 0.7 eV on average."}, "notes": ["Whether the gap is direct is judged in the zone of the magnetic cell, which is twice as large as the crystal's primitive cell and folds its bands.", "An atomic sphere holds only a third to three quarters of a 4d or 5d ion's spin.", "The remaining notes are on the crystal's structure and ground state.", "r²SCAN can choose the wrong magnetic order, or give one to a crystal that really has none."], "caution": "Some of these results are doubtful; see the notes after them.", "values": {"band_gap_eV": 1.34, "gap_type": "indirect, but nearly direct", "least_direct_gap_eV": 1.35, "sizes_of_the_largest_moments_within_atomic_spheres_μB": {"Tc": 0.47}}, "structure": {"cell": {"a": 7.171, "b": 5.821, "c": 5.328}, "sites": [["Ca", "2a", 0, 0.1689, 0], ["Mg", "4b", 0.247, 0.3278, 0.4827], ["Tc", "2a", 0, 0.814, 0.4727], ["N", "2a", 0, 0.1311, 0.5362], ["N", "2a", 0, 0.7861, 0.128], ["N", "4b", 0.2096, 0.6674, 0.5943]], "relaxed_in": "r²SCAN", "starting_structure": "a calculated one from the Alexandria database"}, "ground_state": {"method": "r²SCAN", "program": "dft", "energy_above_hull_meV_per_atom": 0, "band_gap_eV": 0.25, "magnetic_order": "antiferromagnetic"}, "notes_on_the_results": {"notes": ["HSE06 can hold up moments and open a false gap in a compound of a 4d or 5d metal that is really a metal, as many ruthenates and molybdates are.", "The remaining notes are on the crystal's structure and ground state.", "Calculated moments can open a gap as narrow as this crystal's in one that is really a metal, as r²SCAN's do in TaSe₂, though a real gap may also be wider."]}, "run_times": {"this_property": ["HSE06 single point with band energies, 3 runs (32 atoms, 16 k-points, spin-polarised): from 3.0 min (bands at 5 k-points) to 6.4 min (bands at 15 k-points) on 16 vCPUs (Intel Xeon), summing to 14 min."]}}